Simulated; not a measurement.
{"formula": "KCuTiSe3", "space_group": "P2_1/m", "property": "spin–orbit splittings at the band edges", "method": {"name": "r²SCAN with spin–orbit coupling", "program": "dft", "known_error": "In our tests on 11 semiconductors with no atom heavier than tellurium, r²SCAN's split-off energies were typically 5% under the measured ones (in Carrier and Wei, arXiv:cond-mat/0403409), while its gaps are usually too narrow, and its spin splittings have had only one test against measurement (Sakano et al., arXiv:1205.3005)."}, "notes": ["The bands, and so the gap, were made self-consistent with spin–orbit coupling, with no atom moved.", "The crystal has an inversion, which with time reversal keeps every level twofold, so no band's spins are split.", "Coordinates of k are in the reciprocal axes of the conventional cell.", "The remaining notes are on the crystal's structure and ground state.", "r²SCAN puts Cu's and Ag's filled d levels too high, so such a compound's gap is typically 0.6 to 1.1 eV too narrow, and can close."], "structure": {"cell": {"a": 8.529, "b": 3.775, "c": 9.456, "beta": 112.44}, "sites": [["K", "2e", 0.2319, 0.25, 0.2593], ["Cu", "2e", 0.0807, 0.25, 0.6006], ["Ti", "2e", 0.6903, 0.25, 0.1653], ["Se", "2e", 0.116, 0.25, 0.8629], ["Se", "2e", 0.5322, 0.25, 0.8623], ["Se", "2e", 0.7659, 0.25, 0.4478]], "relaxed_in": "r²SCAN", "starting_structure": "a calculated one from the Alexandria database"}, "values": {"r²SCAN_gap_without_the_coupling_eV": 0.19, "r²SCAN_gap_with_the_coupling_eV": 0.17, "valence_top_at": "Γ", "conduction_bottom_at": "zone-boundary point k = (0, 0, 0.5)", "valence_spin_splitting_meV": 0, "valence_spin_splitting_coefficient_α_eV_Å": 0, "conduction_spin_splitting_meV": 0, "conduction_spin_splitting_coefficient_α_eV_Å": 0}, "ground_state": {"method": "r²SCAN", "program": "dft", "energy_above_hull_meV_per_atom": 6, "magnetic_order": "none"}, "notes_on_the_results": {"notes": ["Without the coupling, neither edge is a threefold level that lies clear of the other bands, so no split-off energy is given."]}, "run_times": {"this_property": ["r²SCAN+SOC single point with band energies (12 atoms, 60 k-points, with a search for the band edges over many further k-points): 34 s on 16 vCPUs (Intel Xeon)."]}}